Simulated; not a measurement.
{"material": "R-3m Sb(0001) on Pm-3m ScAl₃(111)", "family": "joints between two conductors", "design": {"substrate": "ScAl3", "film": "Sb", "fit": 1}, "method": "One abrupt interface between two stoichiometric slabs in vacuum, at 0 K, with the film strained to the substrate. Indices are on the axes of each space group's standard setting. Each crystal was relaxed beforehand in r²SCAN+rVV10 in VASP. The learned potential PET-MAD ranked its faces and endings, and with D3 chose the arrangement, and but for magnetic metals and some other magnets set the film's thinning and inner displacements and each slab's far face, which DFT holds as they are. r²SCAN+rVV10 in our DFT code (PAW, 480 eV, dipole correction) relaxed up to 6 Å on each side of the interface, and the same atoms of each slab alone, for up to three pairs of endings. The values are those of the pair with the highest work of separation less the cost of its two cuts, which is the potential's less what the bare slabs gain in DFT.", "check_against_measurements": {"summary": "The works were compared with published values for 30 pairs. The 6 pairs of solid elements, whose values rest on estimated surface energies, were 0.27 J/m² off (root mean square), but the 24 of a metal on a carbide, nitride or boride, mostly measured as liquid drops and then raised by 28% (the median by which the solid metals' calculated surface energies exceed their liquids' measured surface tensions), were 1.3 J/m² too high on average, and their differences hardly beat predicting none (1.15 against 1.26 J/m²). The work functions of 41 faces, nearly all of elements, were 0.31 eV off, and 0.11 eV too low on average. Works between other compounds, and the distance, are unchecked. About a fifth of the library was added after this comparison: most of its magnets, ordered alloys and semimetals, every crystal of over 24 atoms, and those with Pr, Nd or a noble gas.", "properties": {"work of separation": {"bar": "missed, with an error in a change of 1.18 J/m², against a bar of 0.45 and 1.44 for predicting no change", "least_change_taken_as_resolved": "1.45 J/m²"}, "contact potential": {"bar": "missed, with an error in a change of 0.41 eV, against a bar of 0.30 and 0.82 for predicting no change", "least_change_taken_as_resolved": "0.45 eV"}}}, "warnings": ["Nothing tests how far the two crystals would react in time, or whether this interface could be grown. Other faces, endings or oxygen contents can give very different values."], "caution": "Some of these results are doubtful; see the notes after them.", "substrate": {"formula": "ScAl3", "space_group": "Pm-3m", "lattice_lengths_A": [4.079, 4.079, 4.079], "face": "(111)", "cells_in_the_ending": 1, "outer_planes_before_relaxing": "ScAl₃, ScAl₃ at 2.4 Å", "on_the_relaxed_bare_face": "each element's outermost atom lies at a depth of 0.0 Å for Al and 0.2 Å for Sc", "bare_work_function_eV": 4.37}, "film": {"formula": "Sb", "space_group": "R-3m", "lattice_lengths_A": [4.33, 4.33, 11.337], "face": "(0001)", "cells_in_the_ending": 1, "outer_planes_before_relaxing": "Sb, Sb at 1.5 Å", "note": "The lattice lengths are the unstrained crystal's, and the bare levels the strained film's.", "bare_work_function_eV": 4.35}, "fit": "7 cells of Sb(0001) on 4 of ScAl₃(111), with [1-540] along [10-1], in 115.3 Å² and 136 atoms; the film is strained by +0.7% and +0.7% in the plane and −1.0% along its normal", "values": {"work_of_separation_J_per_m2": 0.89, "shortest_distance_across_A": 2.78, "contact_potential_eV": -0.02}, "standard_errors": {}, "definitions": {"work_of_separation_J_per_m2": "The energy to part the interface into two relaxed slabs, with the film still strained.", "shortest_distance_across_A": "The shortest distance between an atom of the substrate and one of the film.", "contact_potential_eV": "The film's work function less the substrate's, on the bare faces that join."}, "search": ["the learned potential PET-MAD, with D3's dispersion, relaxed 32 placings, and has a work of separation of 1.09 J/m² for this one", "ScAl₃ ends, before relaxing and in one cell of its face, in ScAl₃, ScAl₃ at 2.4 Å", "Sb ends, before relaxing and in one cell of its face, in Sb, Sb at 1.5 Å"], "other_endings": [], "bonding": "shortest distance across 2.78 Å (Sb–Al, the film's atom first); contacts within 1.17 times their covalent radii and 0.7 Å of both atoms' shortest: Sb–Al 5.2 per nm² at 2.78–2.85 Å, Sb–Sc 6.1 per nm² at 2.82–3.34 Å", "structure": {"cell_A": [[11.538, 0.0, 0.0], [-5.769, 9.993, 0.0], [0.0, 0.0, 38.4]], "symbols": "Sc Al Al Al Sc Al Al Al Sc Al Al Al Sc Al Al Al Sc Al Al Al Sc Al Al Al Sc Al Al Al Sc Al Al Al Sc Al Al Al Sc Al Al Al Sc Al Al Al Sc Al Al Al Sc Al Al Al Sc Al Al Al Sc Al Al Al Sc Al Al Al Sc Al Al Al Sc Al Al Al Sc Al Al Al Sc Al Al Al Sb Sb Sb Sb Sb Sb Sb Sb Sb Sb Sb Sb Sb Sb Sb Sb Sb Sb Sb Sb Sb Sb Sb Sb Sb Sb Sb Sb Sb Sb Sb Sb Sb Sb Sb Sb Sb Sb Sb Sb Sb Sb Sb Sb Sb Sb Sb Sb Sb Sb Sb Sb Sb Sb Sb Sb", "substrate_atoms": 80, "positions_from_the_learned_potential_A": [[-0.0, 3.33, 6.94], [4.31, 0.85, 6.85], [2.88, 3.31, 6.85], [1.46, 0.85, 6.85], [11.54, 0.0, 9.31], [1.45, 2.49, 9.25], [2.88, 0.01, 9.25], [10.08, 2.49, 9.25], [2.88, 1.67, 11.63], [-1.44, 4.16, 11.63], [-0.0, 1.67, 11.63], [1.44, 4.16, 11.63], [0.0, 3.34, 13.97], [4.34, 0.83, 14.0], [2.88, 3.3, 13.95], [1.44, 0.84, 14.04], [11.53, 0.0, 16.43], [1.46, 2.53, 16.42], [2.93, 0.03, 16.34], [10.06, 2.44, 16.34], [-2.89, 8.33, 6.94], [1.42, 5.84, 6.85], [-0.0, 8.3, 6.85], [-1.43, 5.84, 6.85], [8.65, 5.0, 9.31], [-1.43, 7.49, 9.25], [-0.0, 5.01, 9.25], [7.2, 7.49, 9.25], [0.0, 6.66, 11.63], [-4.33, 9.16, 11.63], [-2.88, 6.66, 11.63], [-1.44, 9.16, 11.63], [-2.88, 8.33, 13.97], [1.42, 5.85, 13.95], [0.01, 8.33, 14.03], [-1.46, 5.82, 13.99], [8.65, 4.99, 16.43], [-1.43, 7.44, 16.34], [0.03, 5.05, 16.38], [7.16, 7.51, 16.33], [5.76, 3.33, 6.94], [10.08, 0.85, 6.85], [8.65, 3.31, 6.85], [7.23, 0.85, 6.85], [5.77, 0.0, 9.31], [7.22, 2.49, 9.25], [8.65, 0.01, 9.25], [4.31, 2.49, 9.25], [8.65, 1.67, 11.63], [4.33, 4.16, 11.63], [5.77, 1.67, 11.63], [7.21, 4.16, 11.63], [5.76, 3.33, 13.97], [10.11, 0.82, 14.0], [8.66, 3.34, 14.0], [7.2, 0.83, 14.0], [0.0, 9.99, 16.43], [7.28, 2.49, 16.34], [8.62, 0.06, 16.33], [4.26, 2.49, 16.38], [2.88, 8.33, 6.94], [7.19, 5.84, 6.85], [5.77, 8.3, 6.85], [4.34, 5.84, 6.85], [2.88, 5.0, 9.31], [4.34, 7.49, 9.25], [5.77, 5.01, 9.25], [1.43, 7.49, 9.25], [5.77, 6.66, 11.63], [1.44, 9.16, 11.63], [2.88, 6.66, 11.63], [4.33, 9.16, 11.63], [2.89, 8.31, 13.97], [7.21, 5.82, 14.04], [5.77, 8.34, 13.99], [4.35, 5.84, 13.95], [2.88, 5.0, 16.18], [4.36, 7.44, 16.38], [5.73, 4.99, 16.41], [1.46, 7.46, 16.4], [3.66, 2.64, 31.55], [2.01, 0.74, 30.06], [4.48, 0.27, 27.77], [-2.93, 8.35, 26.29], [2.01, 0.74, 24.05], [4.52, 0.23, 22.53], [3.56, 2.62, 20.44], [1.9, 0.67, 18.88], [-0.46, 1.22, 31.55], [3.66, 9.31, 30.06], [6.13, 8.83, 27.77], [4.48, 6.92, 26.29], [3.66, 9.3, 24.05], [6.14, 8.88, 22.54], [-0.53, 1.19, 20.44], [3.77, 9.21, 18.85], [-2.94, 8.35, 31.55], [6.96, 6.45, 30.06], [-2.11, 5.98, 27.77], [7.78, 4.07, 26.29], [6.96, 6.45, 24.05], [-2.15, 5.96, 22.53], [-2.93, 8.35, 20.49], [7.08, 6.38, 18.89], [1.18, 9.78, 31.55], [-0.46, 7.88, 30.06], [2.01, 7.41, 27.77], [0.36, 5.5, 26.29], [-0.46, 7.88, 24.05], [2.04, 7.4, 22.54], [1.21, 9.86, 20.43], [-0.48, 8.01, 18.9], [4.48, 6.93, 31.55], [2.83, 5.03, 30.06], [5.31, 4.55, 27.77], [3.66, 2.64, 26.29], [2.84, 5.02, 24.05], [5.3, 4.52, 22.54], [4.56, 6.84, 20.44], [2.84, 5.02, 19.01], [7.78, 4.07, 31.55], [6.13, 2.17, 30.06], [8.6, 1.7, 27.77], [1.19, 9.78, 26.29], [6.13, 2.17, 24.05], [8.61, 1.69, 22.56], [7.85, 4.02, 20.44], [6.02, 2.13, 18.85], [0.36, 5.5, 31.55], [-1.29, 3.6, 30.06], [1.19, 3.12, 27.77], [-0.46, 1.21, 26.29], [-1.29, 3.59, 24.05], [1.18, 3.13, 22.54], [0.4, 5.6, 20.44], [-1.25, 3.72, 18.86]], "relaxed_positions_A": [[-0.0, 3.33, 6.94], [4.31, 0.85, 6.85], [2.88, 3.31, 6.85], [1.46, 0.85, 6.85], [11.54, 0.0, 9.31], [1.45, 2.49, 9.25], [2.88, 0.01, 9.25], [10.08, 2.49, 9.25], [2.88, 1.67, 11.63], [-1.44, 4.16, 11.63], [0.0, 1.67, 11.63], [1.44, 4.16, 11.63], [-0.01, 3.35, 13.99], [4.34, 0.82, 14.0], [2.88, 3.31, 13.97], [1.45, 0.85, 14.05], [11.54, 0.01, 16.43], [1.44, 2.56, 16.44], [2.95, 0.04, 16.36], [10.07, 2.45, 16.31], [-2.89, 8.33, 6.94], [1.42, 5.84, 6.85], [-0.0, 8.3, 6.85], [-1.43, 5.84, 6.85], [8.65, 5.0, 9.31], [-1.43, 7.49, 9.25], [-0.0, 5.01, 9.25], [7.2, 7.49, 9.25], [0.0, 6.66, 11.63], [-4.33, 9.16, 11.63], [-2.88, 6.66, 11.63], [-1.44, 9.16, 11.63], [-2.88, 8.33, 14.01], [1.42, 5.85, 13.97], [0.01, 8.32, 14.05], [-1.46, 5.82, 13.99], [8.65, 4.99, 16.44], [-1.43, 7.43, 16.35], [0.04, 5.08, 16.35], [7.15, 7.5, 16.34], [5.76, 3.33, 6.94], [10.08, 0.85, 6.85], [8.65, 3.31, 6.85], [7.23, 0.85, 6.85], [5.77, 0.0, 9.31], [7.22, 2.49, 9.25], [8.65, 0.01, 9.25], [4.31, 2.49, 9.25], [8.65, 1.67, 11.63], [4.33, 4.16, 11.63], [5.77, 1.67, 11.63], [7.21, 4.16, 11.63], [5.76, 3.32, 13.99], [10.11, 0.83, 14.0], [8.65, 3.34, 13.99], [7.2, 0.83, 14.0], [0.02, 9.99, 16.44], [7.29, 2.49, 16.3], [8.64, 0.06, 16.3], [4.24, 2.48, 16.36], [2.88, 8.33, 6.94], [7.19, 5.84, 6.85], [5.77, 8.3, 6.85], [4.34, 5.84, 6.85], [2.88, 5.0, 9.31], [4.34, 7.49, 9.25], [5.77, 5.01, 9.25], [1.43, 7.49, 9.25], [5.77, 6.66, 11.63], [1.44, 9.16, 11.63], [2.88, 6.66, 11.63], [4.33, 9.16, 11.63], [2.9, 8.33, 13.99], [7.19, 5.83, 14.05], [5.77, 8.34, 14.0], [4.35, 5.83, 13.97], [2.89, 5.0, 16.23], [4.38, 7.43, 16.36], [5.73, 4.96, 16.42], [1.51, 7.47, 16.44], [3.66, 2.63, 31.64], [2.01, 0.73, 30.15], [4.49, 0.25, 27.86], [-2.93, 8.33, 26.38], [2.02, 0.72, 24.14], [4.5, 0.22, 22.62], [3.56, 2.62, 20.5], [1.93, 0.68, 18.9], [-0.46, 1.2, 31.64], [3.66, 9.29, 30.15], [6.14, 8.82, 27.86], [4.49, 6.91, 26.38], [3.66, 9.29, 24.14], [6.15, 8.83, 22.62], [-0.57, 1.08, 20.43], [3.65, 9.14, 18.86], [-2.93, 8.34, 31.64], [6.96, 6.44, 30.15], [-2.1, 5.96, 27.86], [7.79, 4.05, 26.38], [6.96, 6.43, 24.14], [-2.13, 5.95, 22.61], [-2.93, 8.35, 20.53], [7.05, 6.4, 18.93], [1.19, 9.76, 31.64], [-0.46, 7.86, 30.15], [2.02, 7.39, 27.86], [0.37, 5.48, 26.38], [-0.46, 7.86, 24.14], [2.02, 7.38, 22.62], [1.14, 9.93, 20.39], [-0.47, 7.94, 18.91], [4.49, 6.91, 31.64], [2.84, 5.01, 30.15], [5.31, 4.53, 27.86], [3.66, 2.62, 26.38], [2.84, 5.0, 24.14], [5.32, 4.52, 22.61], [4.55, 6.81, 20.52], [2.85, 5.0, 19.05], [7.78, 4.05, 31.64], [6.14, 2.15, 30.15], [8.61, 1.68, 27.86], [1.19, 9.76, 26.38], [6.14, 2.15, 24.14], [8.61, 1.67, 22.61], [7.94, 4.03, 20.45], [6.04, 2.26, 18.84], [0.37, 5.48, 31.64], [-1.28, 3.58, 30.15], [1.19, 3.11, 27.86], [-0.46, 1.2, 26.38], [-1.28, 3.58, 24.14], [1.2, 3.1, 22.61], [0.43, 5.57, 20.51], [-1.16, 3.63, 18.88]], "largest_force_eV_per_A": 0.033}, "notes_on_the_results": {"warnings": ["Sb has few states at its Fermi level, which its faces, strain or doping can therefore move, and it's calculated without spin–orbit coupling."]}, "run_times": ["structure search with the learned potential PET-MAD and D3 (136 atoms): 230 s on 16 vCPUs (AMD EPYC).", "r²SCAN+rVV10 relaxation of a slab in our DFT code, 3 runs (56 to 136 atoms): 101 to 258 s each on 16 vCPUs (Intel Xeon).", "r²SCAN+rVV10 single point of a slab in our DFT code (136 atoms): 376 s on 60 vCPUs (Intel Xeon).", "r²SCAN+rVV10 single point of a slab in our DFT code, 2 runs (56 to 80 atoms): 98 to 237 s each on 16 vCPUs (Intel Xeon)."]}